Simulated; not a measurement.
{"material": "amorphous SiO₂/largely crystalline HfO₂ with an oxide layer of 50% Ge and 50% La, at 3.6×10¹⁴ cations/cm²", "family": "thinner and thicker dipole layers between amorphous silica and largely crystalline hafnia", "design": {"dopant": "La", "codopant": "Ge", "share": 50, "cations": 4}, "added_cations_1e14_per_cm2": {"Ge": 1.81, "La": 1.81}, "method": "Learned potentials made this structure. NEP89 quenched the two films, and PET-MAD relaxed them, and then, with every mass set to 25 u, melted the middle of the stack at 5000 K, held it at 3200 K for 4.5 ps, cooled it to 1400 K in 9 ps and then to 100 K, and relaxed it. r²SCAN at 500 eV (PAW, Γ point, dipole correction) then relaxed it for up to 12 steps, towards 0.12 eV/Å. Atoms tagged 0 stayed where the potentials put them, and those tagged 2 moved as one body. The undoped stacks' and crystalline oxides' values were calculated beforehand in the DFT code, with the same PAW files. A threshold shift is the vacuum step of a blank, which is the same stack with a layer of HfO₂, less this stack's. The blank's layer has as many cations as this one. What HSE06 adds to the blank is taken from a blank with eight. No cell was tested for whether bonds still join the silica to the hafnia.", "check_against_measurements": "At this dose the method failed its check. With La, Al and Y, mean shifts from the blank were 0.165 V off, where predicting no shift gives 0.166, though the three came out in the measured order. From the stack with no layer, which wasn't the check's zero, they were 0.05 V off. The measured values were interpolated or scaled from other doses, and the other elements and quantities are unchecked at this one. No measured shift was compared for Ge. Measured with La alone, in other stacks: −55 mV for each 10¹⁴/cm² (Suarez-Segovia et al., IEEE Electron Device Letters), and −0.35 V from a cap of unknown dose (Sato et al., VLSI Symposium 2008).", "limits": "There is no silicon channel, gate metal or fixed charge, and the layer was put at the interface by hand. The potentials have no explicit long-range electrostatics. PET-MAD's energies favour large dipoles more than r²SCAN's do, so it probably exaggerates differences between layers. The slab's free faces can set its gap. The melt's height is fixed by an assumed volume for each oxide, which the added thickness mostly repeats.", "note": "This is one small glass. Its step scatters from glass to glass by 0.6 to 1.2 V, depending on the layer, so only the mean of many is a prediction. A state's shares are as the DFT code divides it among the atoms, and another division would give other shares.", "zero_of_the_shifts": "The blank only adds HfO₂ to HfO₂, which should shift nothing, yet its vacuum step lies 0.21 ± 0.05 V from that of the stack with no layer, for an unknown cause. So the zero of these shifts is unsure by about that much, and those from the blank were mostly more negative than the measured ones.", "threshold_shift_of_all_cells_V": {"mean": -0.225, "standard_error": 0.069, "cells": 127, "mean_from_the_stack_with_no_layer": -0.007}, "r2SCAN": {"vacuum_step_hafnia_less_silica_eV": -0.43, "slab_gap_eV": 3.724, "highest_filled_state_shares": {"O": 0.96, "Si": 0.0, "Hf": 0.04, "Ge": 0.0, "La": 0.0}, "lowest_empty_state_shares": {"O": 0.56, "Si": 0.06, "Hf": 0.08, "Ge": 0.26, "La": 0.03}, "threshold_shift_V": -0.883, "largest_force_left_eV_per_angstrom": 0.106, "dopants": {"Ge": {"effective_coordination_number": 4.27, "oxygen_bond_angstrom": 1.792, "share_of_its_oxygens_on_Si": 0.38, "share_of_its_oxygens_on_Hf": 0.5}, "La": {"effective_coordination_number": 3.6, "oxygen_bond_angstrom": 2.313, "share_of_its_oxygens_on_Si": 0.57, "share_of_its_oxygens_on_Hf": 0.43}}, "Si_O_Si_bridges": 45, "oxygens_on_one_Si": 7, "O_O_bonds": 0}, "structure_from_the_learned_potentials": {"cell_angstrom": [10.5, 10.5, 28.0], "elements": "O Si O Si O O O Si Si Si Si O O O O O O O Si O O O O O O O O Si Si O O O Si Si Si Si O O O O O Si O Si Si O O Si O O O Si Si Si O O Si O O O O O O O O O O Si Si O O Si O O O O Hf O Hf O Hf O O O O O O O Hf O O O O Hf O Hf Hf Hf Hf Hf O O O O O O O O Hf Hf O O O O O O O O Hf Hf O O Hf O Hf O O Hf O Hf O Hf O O Hf O Hf O Hf Hf O Hf O O Ge O O O O La O O La O Ge", "tags": "11100011011101111000110011011101001011001111000111100000000100000100000112211211111112122112122122112222121111211122211212222222211211212212112211111111111", "positions_angstrom": [[8.603, 6.118, 12.137], [3.484, 2.064, 12.328], [6.486, 2.342, 10.022], [8.991, 2.382, 6.461], [5.299, 9.043, 7.361], [9.316, 6.219, 5.376], [9.635, 8.138, 14.511], [8.153, 10.485, 11.506], [4.609, 7.704, 7.944], [1.861, 4.381, 11.545], [6.581, 2.492, 11.643], [1.966, 9.872, 10.414], [9.418, 9.768, 7.723], [9.339, 10.042, 12.505], [7.188, 5.43, 10.007], [2.806, 5.678, 11.92], [4.109, 5.422, 9.685], [3.86, 3.095, 8.249], [1.38, 1.75, 6.82], [6.755, 5.609, 5.368], [2.348, 3.188, 12.515], [4.651, 7.84, 9.562], [10.026, 8.776, 5.374], [5.055, 3.831, 6.109], [5.036, 2.603, 12.209], [8.628, 0.862, 10.175], [8.08, 2.36, 7.815], [3.693, 6.787, 10.495], [10.058, 6.116, 11.423], [0.491, 7.463, 11.759], [10.437, 7.407, 7.573], [7.137, 1.09, 12.318], [5.292, 5.45, 6.042], [2.692, 6.386, 6.392], [2.553, 0.689, 9.55], [8.342, 5.941, 9.001], [2.216, 7.321, 9.965], [9.777, 5.84, 9.826], [0.071, 2.704, 6.734], [8.96, 0.892, 5.757], [2.038, 4.053, 9.958], [9.722, 9.749, 14.094], [0.358, 4.791, 11.913], [1.188, 8.407, 10.562], [9.948, 10.167, 6.225], [8.339, 5.241, 7.56], [8.464, 3.611, 5.542], [7.55, 1.504, 9.107], [7.137, 9.32, 11.127], [3.094, 8.587, 13.826], [3.433, 0.885, 13.451], [4.161, 2.634, 6.727], [5.199, 0.071, 7.876], [8.218, 5.172, 5.941], [0.951, 0.298, 6.222], [2.693, 2.35, 6.055], [10.4, 7.28, 5.942], [2.547, 5.174, 7.486], [3.906, 0.121, 8.854], [10.319, 8.846, 9.881], [8.208, 7.57, 8.842], [5.4, 6.366, 7.408], [3.919, 6.022, 5.358], [6.625, 0.3, 8.583], [1.715, 1.569, 8.384], [3.168, 1.488, 10.826], [4.995, 1.237, 6.749], [9.597, 8.398, 8.573], [3.162, 4.442, 8.813], [3.12, 7.67, 7.286], [1.366, 6.71, 5.541], [7.324, 5.213, 11.63], [6.836, 3.133, 14.395], [1.901, 9.841, 22.637], [1.902, 6.343, 22.642], [0.544, 3.106, 19.078], [2.517, 4.997, 18.758], [1.9, 2.841, 22.638], [5.668, 4.696, 14.343], [8.127, 4.96, 17.957], [4.427, 0.968, 18.534], [9.877, 2.512, 17.012], [5.713, 2.63, 18.993], [1.626, 4.333, 17.068], [0.525, 10.005, 18.789], [4.306, 4.594, 20.628], [5.96, 5.373, 12.426], [9.556, 4.599, 20.627], [3.052, 8.092, 22.213], [4.102, 4.293, 17.706], [0.751, 6.215, 18.906], [9.56, 8.091, 20.629], [5.831, 9.567, 13.884], [3.049, 1.092, 22.21], [6.827, 1.094, 20.825], [6.073, 4.514, 18.348], [0.466, 9.841, 21.108], [5.717, 6.343, 21.112], [3.21, 2.958, 16.389], [1.567, 8.262, 18.422], [9.553, 1.098, 20.625], [1.581, 4.594, 20.823], [9.592, 9.845, 22.576], [9.59, 2.846, 22.578], [5.704, 6.376, 18.973], [9.594, 6.343, 22.584], [9.791, 6.026, 16.206], [4.263, 6.379, 14.453], [5.374, 8.029, 14.978], [7.691, 6.361, 16.378], [6.831, 4.595, 20.822], [4.161, 8.966, 16.273], [2.72, 2.032, 18.406], [8.723, 0.06, 15.031], [4.302, 1.093, 20.628], [7.153, 6.343, 22.641], [4.343, 9.844, 22.586], [1.91, 1.227, 16.174], [0.808, 1.383, 17.964], [8.298, 1.094, 22.21], [6.442, 7.886, 16.819], [4.343, 6.341, 22.581], [8.302, 8.092, 22.212], [1.586, 8.093, 20.822], [3.049, 4.591, 22.212], [7.15, 2.845, 22.639], [6.833, 8.092, 20.824], [5.713, 2.844, 21.112], [7.152, 9.842, 22.639], [10.067, 4.311, 17.754], [5.671, 9.874, 18.929], [5.714, 9.842, 21.113], [4.712, 1.515, 16.602], [6.904, 6.567, 14.611], [0.464, 2.844, 21.109], [7.693, 3.631, 11.849], [8.3, 4.594, 22.212], [1.578, 1.092, 20.821], [2.595, 10.192, 14.923], [0.466, 6.344, 21.112], [3.138, 9.536, 18.52], [4.787, 8.204, 18.233], [4.308, 8.099, 20.631], [4.34, 2.843, 22.58], [0.359, 7.16, 15.316], [6.227, 4.955, 16.385], [4.127, 7.52, 11.904], [3.149, 6.87, 18.373], [1.459, 6.336, 14.236], [6.746, 1.1, 15.057], [3.999, 3.659, 14.772], [0.803, 10.109, 14.222], [5.044, 9.636, 11.675], [1.221, 8.206, 16.453], [2.958, 6.858, 13.379]]}, "structure_after_r2SCAN": {"cell_angstrom": [10.5, 10.5, 28.0], "elements": "O Si O Si O O O Si Si Si Si O O O O O O O Si O O O O O O O O Si Si O O O Si Si Si Si O O O O O Si O Si Si O O Si O O O Si Si Si O O Si O O O O O O O O O O Si Si O O Si O O O O Hf O Hf O Hf O O O O O O O Hf O O O O Hf O Hf Hf Hf Hf Hf O O O O O O O O Hf Hf O O O O O O O O Hf Hf O O Hf O Hf O O Hf O Hf O Hf O O Hf O Hf O Hf Hf O Hf O O Ge O O O O La O O La O Ge", "tags": "11100011011101111000110011011101001011001111000111100000000100000100000112211211111112122112122122112222121111211122211212222222211211212212112211111111111", "positions_angstrom": [[8.622, 6.236, 12.096], [3.54, 2.194, 12.304], [6.497, 2.404, 9.96], [8.991, 2.382, 6.461], [5.299, 9.043, 7.361], [9.316, 6.219, 5.376], [9.676, 8.549, 14.628], [8.2, 10.631, 11.498], [4.609, 7.704, 7.944], [1.904, 4.488, 11.538], [6.598, 2.639, 11.566], [1.976, 9.907, 10.41], [9.418, 9.768, 7.723], [9.413, 10.263, 12.482], [7.146, 5.497, 9.965], [2.872, 5.782, 11.871], [4.102, 5.445, 9.662], [3.86, 3.095, 8.249], [1.38, 1.75, 6.82], [6.755, 5.609, 5.368], [2.377, 3.28, 12.487], [4.644, 7.831, 9.559], [10.026, 8.776, 5.374], [5.055, 3.831, 6.109], [5.063, 2.762, 12.1], [8.666, 0.947, 10.132], [8.08, 2.36, 7.815], [3.632, 6.803, 10.486], [10.082, 6.181, 11.408], [0.502, 7.535, 11.723], [10.437, 7.407, 7.573], [7.186, 1.267, 12.254], [5.292, 5.45, 6.042], [2.692, 6.386, 6.392], [2.567, 0.715, 9.562], [8.342, 5.941, 9.001], [2.179, 7.342, 9.878], [9.776, 5.833, 9.823], [0.071, 2.704, 6.734], [8.96, 0.892, 5.757], [2.029, 4.089, 9.955], [9.814, 10.133, 14.08], [0.408, 4.895, 11.94], [1.2, 8.444, 10.52], [9.948, 10.167, 6.225], [8.339, 5.241, 7.56], [8.464, 3.611, 5.542], [7.548, 1.519, 9.088], [7.203, 9.45, 11.126], [3.343, 8.912, 13.875], [3.576, 1.098, 13.484], [4.161, 2.634, 6.727], [5.199, 0.071, 7.876], [8.218, 5.172, 5.941], [0.951, 0.298, 6.222], [2.693, 2.35, 6.055], [10.4, 7.28, 5.942], [2.547, 5.174, 7.486], [3.906, 0.121, 8.854], [10.328, 8.893, 9.854], [8.208, 7.57, 8.842], [5.4, 6.366, 7.408], [3.919, 6.022, 5.358], [6.625, 0.3, 8.583], [1.715, 1.569, 8.384], [3.212, 1.509, 10.833], [4.995, 1.237, 6.749], [9.597, 8.398, 8.573], [3.162, 4.442, 8.813], [3.12, 7.67, 7.286], [1.366, 6.71, 5.541], [7.327, 5.369, 11.583], [6.899, 3.465, 14.304], [2.238, 10.496, 22.512], [2.239, 6.998, 22.516], [0.961, 3.815, 18.974], [2.73, 5.562, 18.587], [2.237, 3.495, 22.512], [5.804, 5.066, 14.312], [8.314, 5.579, 17.83], [4.713, 1.582, 18.432], [10.064, 3.111, 17.084], [6.001, 3.252, 18.872], [1.834, 4.912, 16.906], [0.804, 10.591, 18.696], [4.644, 5.248, 20.503], [5.978, 5.647, 12.361], [9.893, 5.253, 20.502], [3.389, 8.746, 22.088], [4.311, 4.846, 17.555], [1.01, 6.847, 18.782], [9.897, 8.746, 20.503], [5.979, 9.834, 13.746], [3.386, 1.746, 22.085], [7.164, 1.748, 20.699], [6.278, 5.13, 18.223], [0.803, 10.496, 20.983], [6.054, 6.997, 20.987], [3.358, 3.462, 16.275], [1.853, 8.858, 18.354], [9.89, 1.752, 20.5], [1.918, 5.248, 20.698], [9.93, 10.5, 22.451], [9.928, 3.5, 22.452], [5.968, 7.001, 18.868], [9.931, 6.998, 22.458], [10.036, 6.524, 16.193], [4.35, 6.686, 14.435], [5.413, 8.409, 14.901], [7.9, 6.924, 16.173], [7.168, 5.249, 20.697], [4.356, 9.552, 16.203], [2.977, 2.579, 18.272], [8.85, 0.532, 14.96], [4.64, 1.747, 20.502], [7.49, 6.997, 22.516], [4.68, 10.498, 22.46], [2.058, 1.691, 16.112], [1.029, 1.988, 17.93], [8.635, 1.748, 22.084], [6.605, 8.382, 16.668], [4.68, 6.995, 22.456], [8.64, 8.747, 22.087], [1.923, 8.747, 20.696], [3.386, 5.245, 22.086], [7.487, 3.5, 22.514], [7.17, 8.746, 20.698], [6.05, 3.499, 20.986], [7.489, 10.496, 22.513], [10.257, 4.939, 17.742], [5.963, 10.493, 18.796], [6.051, 10.496, 20.987], [4.934, 2.096, 16.501], [6.997, 7.028, 14.46], [0.801, 3.498, 20.983], [7.684, 3.79, 11.776], [8.638, 5.248, 22.086], [1.915, 1.747, 20.696], [2.673, 10.491, 15.007], [0.803, 6.998, 20.987], [3.409, 10.126, 18.454], [5.056, 8.798, 18.167], [4.645, 8.753, 20.505], [4.677, 3.497, 22.455], [0.554, 7.664, 15.296], [6.459, 5.466, 16.255], [3.955, 7.752, 11.832], [3.411, 7.459, 18.241], [1.529, 6.788, 14.144], [6.766, 1.408, 14.939], [4.107, 4.052, 14.61], [0.912, 10.402, 14.165], [5.092, 9.799, 11.616], [1.506, 8.785, 16.311], [3.066, 7.18, 13.352]]}, "run_times": ["melt and quench of 2 cells with the learned potential PET-MAD, 64 runs (155 atoms): 2,180 to 5,433 s each on 4 vCPUs (AMD EPYC, Intel Xeon).", "r²SCAN relaxation, 128 runs (155 atoms): 104 to 811 s each on 16 vCPUs (AMD EPYC, Intel Xeon).", "HSE06 single point, 4 runs (155 atoms): 494 to 588 s each on 16 vCPUs (AMD EPYC)."]}